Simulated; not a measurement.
{"formula": "Na3LiPu2O6", "space_group": "C2/m", "property": "magnetic ground state among collinear orders", "method": {"name": "r²SCAN+U (U = 1 eV on Pu)", "program": "dft", "known_error": "Our tests don't give its error for the magnetic order of a compound of Np or Pu, and it can choose the wrong order, or give one to a crystal that really has none."}, "notes": ["The moments are spins alone, and a site's is that within a sphere whose radius is about 0.4 of its atom's shortest bond.", "A label such as O1 counts that element's sites, in the structure's order.", "The values with spin–orbit coupling rest on a further run, with no atom moved and the spins started along c. All the others leave it out. A small change in an actinide's spin doesn't show that the coupling matters little.", "The moments on plutonium are the spins alone, without the orbital moment, which opposes the spin and is usually as large or larger. The real moments on plutonium, and their order, may be quite different, or they may vanish.", "With spin–orbit coupling a gap in r²SCAN+U is usually too narrow, so it needn't be nearer the real one than the gap without."], "caution": "Some of these results are doubtful; see the notes after them.", "values": {"magnetic_order": "antiferromagnetic", "kind_of_order_is_decided_in_this_method": true, "net_moment_μB_per_formula_unit": 0.0, "site_moments_μB": {"Pu": [3.56, -3.56], "O1": [0.04, -0.04], "O2": [0.05, -0.05, 0.0]}, "with_spin_orbit": {"sizes_of_spin_moments_μB": {"Pu": 3.39}}, "without_it_on_the_same_k_points": {"sizes_of_spin_moments_μB": {"Pu": 3.56}}, "list_of_orders": [{"order": "spins opposed in 1/3 of the Pu–Pu pairs at 3.39 Å, none at 5.78 Å, all at 5.81 Å and half at 5.85 Å", "energy_meV_per_magnetic_atom": -2.6}, {"order": "the ground state's order (spins opposed in 1/3 of the Pu–Pu pairs at 3.39 Å, all at 5.78 Å, none at 5.81 Å and half at 5.85 Å)", "energy_meV_per_magnetic_atom": -2.6}, {"order": "spins opposed in 1/3 of the Pu–Pu pairs at 3.39 Å, all at 5.78 Å, all at 5.81 Å and half at 5.85 Å", "energy_meV_per_magnetic_atom": -1.5}, {"order": "spins opposed in 1/3 of the Pu–Pu pairs at 3.39 Å, none at 5.78 Å, none at 5.81 Å and half at 5.85 Å", "energy_meV_per_magnetic_atom": -1.1}, {"order": "parallel spins", "energy_meV_per_magnetic_atom": 0}, {"order": "spins opposed in all of the Pu–Pu pairs at 3.39 Å, 2/3 at 5.78 Å, none at 5.81 Å and none at 5.85 Å", "energy_meV_per_magnetic_atom": 18.1}]}, "structure": {"cell": {"a": 5.888, "b": 10.104, "c": 5.794, "beta": 109.75}, "sites": [["Na", "2a", 0, 0, 0], ["Na", "4g", 0, 0.3455, 0], ["Li", "2d", 0, 0.5, 0.5], ["Pu", "4h", 0, 0.168, 0.5], ["O", "4i", 0.222, 0, 0.7183], ["O", "8j", 0.248, 0.3247, 0.717]], "relaxed_in": "r²SCAN+U (U = 1 eV on Pu)", "starting_structure": "a calculated one from the Alexandria database"}, "ground_state": {"method": "r²SCAN+U", "program": "dft", "energy_above_hull_meV_per_atom": 39}, "notes_on_the_results": {"notes": ["By their coarse meshes of k-points, the list's energies can be several meV off.", "Spins are opposed in half of the Pu–Pu pairs at 3.38 Å and in none at 3.40 Å. The spins form (1 1 −1) layers 1.4 to 2.9 Å apart, two up and two down.", "This is the lowest state found from 16 collinear starts. The list's distances and energies, per Pu, are from rougher runs with fewer k-points, on the structure relaxed from parallel spins. With the two compared states relaxed and with the full k-points, this state lies 5.3 meV per Pu below parallel spins. The list leaves out further states, from +0.2 up.", "An order of the f orbitals strains the crystal by up to 0.7% and shifts atoms by up to 0.01 Å, which is averaged out in the structure that is given.", "The electrons with a U may settle in several states, and this is the lowest that a search found in this cell. The orbitals with a U have less symmetry than the starting structure, and the atoms were free to follow."]}}